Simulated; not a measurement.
{"formula": "Sr2BiAlO6", "space_group": "I4/m", "property": "elastic stiffness", "method": {"name": "r²SCAN, from the stresses under small strains with the atoms relaxed, at 0 K", "program": "dft", "known_error": "In our tests of r²SCAN on semiconductors and insulators without moments, the bulk modulus was typically 6% from the measured one (167 crystals), and the shear modulus 4%, mostly too high (57)."}, "notes": ["The values leave out spin–orbit coupling.", "The remaining notes are on the crystal's structure and ground state.", "The gap in r²SCAN is typically 20 to 30% too narrow, by our tests."], "caution": "Some of these results are doubtful; see the notes after them.", "values": {"bulk_modulus_GPa": null, "shear_modulus_GPa": null, "young_modulus_GPa": null, "poisson_ratio": null, "elastically_stable": null, "elastic_constants_GPa": null, "density_g_per_cm3": 6.73}, "structure": {"cell": {"a": 5.571, "c": 8.066}, "sites": [["Sr", "4d", 0, 0.5, 0.25], ["Bi", "2a", 0, 0, 0], ["Al", "2b", 0, 0, 0.5], ["O", "4e", 0, 0, 0.259], ["O", "8h", 0.2181, 0.3038, 0]], "relaxed_in": "r²SCAN", "starting_structure": "a calculated one from the Alexandria database"}, "ground_state": {"method": "r²SCAN", "program": "dft", "energy_above_hull_meV_per_atom": 23, "magnetic_order": "none"}, "notes_on_the_results": {"notes": ["A strain of about 1% moves atoms by up to 0.23 Å, too far for the stresses to be taken as linear in it, so there are no reliable elastic constants. The crystal is very soft along that motion, or unstable. Atoms of the site O2, counting that element's sites in the structure's order, move furthest, one of them roughly along [10−2], under the strain ε₃ = −1%, ε₄ = −1.5%, ε₆ = −1.5% (x along a and y in the plane of a and b).", "A linear fit to the stresses all the same gives, in GPa, C₁₁ = 270, C₁₂ = 77.9, C₁₃ = 128, C₃₃ = 199, C₄₄ = 54.1, C₆₆ = 65.0, C₁₆ = −0.5 (atoms relaxed under strains of about 1%, x along a and y in the plane of a and b). Hill's mean of those gives a bulk modulus of 156 GPa and a shear modulus of 58.9 GPa. These numbers may be far off, and don't count as results."]}, "run_times": {"this_property": ["r²SCAN relaxation in a fixed cell for the elastic constants, 4 runs (10 atoms, 144 k-points): from 7 s (4 steps) to 16 s (6 steps) on 16 vCPUs (AMD EPYC), summing to 43 s."]}}